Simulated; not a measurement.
{"property": "core-level binding energies and their shifts (XPS)", "surface": "fluorinated wurtzite ZnO(10-10), with 11.9 F per nm²", "species": "Hhfac (hexafluoroacetylacetone (enol)), adsorbed whole. 1 of its O is bonded to 1 Zn of the surface. Within the slab 1 Zn–O bond opened.", "structure_from": "r²SCAN+rVV10 in our DFT code relaxed it, after a search with a learned potential. It's the lowest structure found in which the adsorbate stays whole, but the search also met a lower product of a reaction. In that functional it lies at -1.01 eV from the clean slab and the free adsorbate.", "series": ["Core levels after adsorption of Hhfac on fluorinated crystalline oxides, changing the oxide", "Core levels after adsorption of Hhfac on wurtzite ZnO(10-10), changing how the surface is ended"], "slab": "The slab was cut from the bulk crystal, with 4 bilayers, of which the lowest 2 are held. Some of the top layer's O were each exchanged for two F, at places that were sought with the learned potential PET-MAD and ranked in r²SCAN+rVV10. That layer is an oxyfluoride, with about a quarter of the F below the surface. Its back has the same ending, which is held too. Here its cell has 38 F, 64 Zn, 50 O, 5 C and 2 H in all, on 1.34 nm², which makes 0.75 of the added species per nm². The clean face is metastable, as a rearranged form of a slab of 144 atoms lies about 1.6 eV lower in r²SCAN+rVV10.", "definition": "A binding energy is the energy that takes one electron out of that atom's core shell, with the other electrons relaxed and the nuclei held, as in the main line of an X-ray photoelectron spectrum (XPS). It counts from the clean face's vacuum level, with the substrate's own lines held where they are on the clean face, as spectra are aligned in practice. A measured spectrum counts from the sample's Fermi level, and so lies several eV lower, so it's the distances between the lines here, the substrate's included, that compare with one. A shift is this line less the other, so that a positive one is a higher binding energy. Its initial-state part is the change in the depth of the shell's Kohn–Sham level without a hole, and its final-state part is the rest, which is negative where the hole is better screened. Satellites, multiplets and vibrations are left out.", "method": "Plane-wave PAW DFT in VASP 6.6.1, in r²SCAN, HSE06 and PBEsol, all on that one structure, with a cutoff of 450 eV, real-space projectors, Gaussian smearing of 0.05 eV, the Γ point, and the Coulomb kernel cut off across the vacuum. The PAW files are F, Zn, O, C and H. Each energy is the difference of two self-consistent total energies, with and without the hole (ΔSCF). The hole is spherical and has no spin, and the rest of the core is frozen. The runs have no spin. The electron leaves the slab. Our own classical correction turns the thin slab, with a hole in every cell, into a thick solid with one hole. It treats the hole as a charge in a layered dielectric (after Komsa and Pasquarello, Phys. Rev. Lett. 110, 095505, 2013), whose permittivity is the slab's own answer to a field in r²SCAN. With a hole the bands' fillings are held, with few or no empty bands, so VASP's warnings of too few bands and of their order are expected. The energy is minimised until a step gains under 3 meV, or for at most 16 steps (twice, if those still gain over 30), in PBEsol from the ground state's orbitals, and then in each other functional from the last one's. That aims at the state which grows out of the ground state, though where the hole pulls an empty level down, electrons can drift into it. Charges are Bader's, from critic2, and count the hole's own. They're only a rough guide to a shift, since a hole makes its atom's basin swell, and the border between two atoms of one element moves easily. So a species' gain of Bader electrons overstates what the hole draws from the slab, most of all where its atom is bonded to the surface. A bond here is a distance within about 0.4 Å of the sum of two covalent radii.", "scale": "The calculation gives only differences, so each functional is made to match one measured line of each element, which no shift depends on: O 1s at 539.9 eV in H2O gas (as given by Ozaki et al., 2016); F 1s at 694.31 eV in HF gas (as given by Beach, 1985); C 1s at 290.84 eV in CH4 gas (as given by Wang and Chong, 2025); Zn 2p3/2 at 1021.8 eV from the Fermi level in zinc (as given by the X-Ray Data Booklet), with HSE06 made to match r²SCAN on ZnMe2 gas instead. ", "known_errors": "Our lab check was on OH, water and small molecules on oxides, half of them on TiO₂. r²SCAN missed 14 measured shifts between two lines of one element in one sample by 0.30 eV on average, or 11% of their mean size (HSE06 by 0.31 eV and PBEsol by 0.29 eV), and by 1.1 at most, and had the right sign in 14 of the 14 of 0.2 eV or more. It missed 4 distances between lines of unlike elements by 0.34 eV on average, or 0.16% (HSE06 by 0.26 eV and PBEsol by 0.53 eV), and by 0.5 at most. That met our own marks. It had no case like this one, with such a species on this sort of substrate, so these values' errors may be larger. The scale of Zn is set in a metallic crystal, and carries over to other materials less well. On such scales r²SCAN's binding energies of gases were off from measurements by -0.1 to +0.1 eV for Sn, -1.2 to -0.3 eV for Ti, -1.1 to -0.3 eV for Cr, +0.3 to +0.4 eV for Fe and +0.2 to +0.9 eV for Co (at most 0.3%), and no other element was tested. A distance between such a line and another element's has that error too, and shifts between like compounds should be surer. On the molecules by which we chose the PAW files, r²SCAN's shifts differed on average from those of all-electron PySCF, whose whole core relaxes, by 0.03 eV for O (2%; 8 molecules; 0.05 eV in the final-state part alone), 0.03 eV for F (3%; 8 molecules; 0.01 eV in the final-state part alone), 0.05 eV for C (1%; 10 molecules; 0.03 eV in the final-state part alone) and 0.14 eV for Zn (6%; 3 molecules; 0.29 eV in the final-state part alone). In tests on a few insulators and semiconductors, a line moved by 0.03 eV on average and 0.16 at most with the holes twice as far apart, at the same coverage (21 holes, in PBEsol); by 0.03 eV on average and 0.10 at most with a thicker slab (9 holes, in PBEsol); by 0.01 eV on average and 0.08 at most with a finer k-mesh (15 holes, in PBEsol); by 0.03 eV on average and 0.13 at most with a cutoff of 600 eV and exact projectors (9 holes, in r²SCAN). Between our thin slabs of one compound, the distance of the substrate's own lines from each other varies by up to about 0.4 eV (0.7 in SrTiO₃). No shift of a surface species from a free molecule was checked against measurements, and such a one also has the error of the face's vacuum level. The lines are for this coverage, and include the field of the species in the other cells. In three PBEsol tests outside metals, a quarter of the coverage moved a line by 0.14 to 0.37 eV, or 14 to 27% of the species' change to the vacuum level. A line also depends on its structure: bonds 0.02 Å shorter moved one molecule's Hf 4f by 0.22 eV.", "substrate": {"about": "Its own lines are of a hole on one atom near the clean slab's middle, which is only 6 Å under its outermost atoms, moved by their initial-state shifts to the mean of that element's atoms there.", "binding_energy_eV": {"Zn 2p3/2": {"r²SCAN": 1027.9, "HSE06": 1028.14, "PBEsol": 1027.7}, "O 1s": {"r²SCAN": 537.17, "HSE06": 537.24, "PBEsol": 537.19}}, "standard_deviation_of_those_atoms'_levels_in_r²SCAN_eV": {"Zn": 0.08, "O": 0.09}, "electronic_permittivity_in_the_slab's_middle_in_r²SCAN": 4.3, "change_of_the_vacuum_level_from_the_clean_face's_in_r²SCAN_eV": -0.86}, "lines": [{"line": "O 1s", "atom": "O1", "which_is": "O in Hhfac, bonded to C, and to Zn of the surface", "atoms_like_it_with_itself": 1, "bond_lengths_ang": {"C": [1.26], "surface Zn": [2.04]}, "hydrogen_bonds": ["accepted from O, 1.68 Å from the H"], "height_over_the_clean_face's_outermost_heavy_atom_ang": 1.4, "doubt": "Its energy was slow to settle, probably as electrons drifted into a level that the hole pulls down. So every functional's value may include some or all of that transfer, and a measured line may be split, or lie higher. ", "binding_energy_eV": {"r²SCAN": 539.41, "HSE06": 539.52, "PBEsol": 539.3}, "shifts": [{"from": "the substrate's own line", "eV": {"r²SCAN": 2.24, "HSE06": 2.28, "PBEsol": 2.11}, "initial-state_part_in_r²SCAN_eV": 1.06, "final-state_part_in_r²SCAN_eV": 1.18}, {"from": "free Hhfac's O bonded to C", "eV": {"r²SCAN": 0.5, "HSE06": 0.61, "PBEsol": 0.36}, "initial-state_part_in_r²SCAN_eV": 1.58, "final-state_part_in_r²SCAN_eV": -1.08}], "in_r²SCAN": {"bader_charge_without_and_with_the_hole_e": [-1.2, -0.72], "species'_gain_of_bader_electrons_with_the_hole": 0.17, "correction_for_the_hole's_images_already_included_eV": 3.03}}, {"line": "F 1s", "atom": "F2", "which_is": "F in Hhfac, bonded to C", "atoms_like_it_with_itself": 6, "bond_lengths_ang": {"C": [1.34]}, "height_over_the_clean_face's_outermost_heavy_atom_ang": 2.7, "binding_energy_eV": {"r²SCAN": 694.57, "HSE06": 694.75, "PBEsol": 694.38}, "shifts": [{"from": "free Hhfac's F bonded to C (the mean of 6 such atoms, at 694.49 eV in r²SCAN, which lie from 694.41 to 694.63)", "eV": {"r²SCAN": 0.08, "HSE06": 0.21, "PBEsol": -0.06}, "initial-state_part_in_r²SCAN_eV": 0.95, "final-state_part_in_r²SCAN_eV": -0.87}], "in_r²SCAN": {"bader_charge_without_and_with_the_hole_e": [-0.65, 0.08], "species'_gain_of_bader_electrons_with_the_hole": 0.08, "range_of_the_like_atoms'_initial-state_shifts_from_this_one_eV": [-0.03, 0.14], "correction_for_the_hole's_images_already_included_eV": 3.15}}, {"line": "C 1s", "atom": "C3", "which_is": "C in Hhfac, bonded to 3 F and C", "atoms_like_it_with_itself": 2, "bond_lengths_ang": {"F": [1.33, 1.34, 1.34], "C": [1.54]}, "height_over_the_clean_face's_outermost_heavy_atom_ang": 1.8, "binding_energy_eV": {"r²SCAN": 298.99, "HSE06": 299.4, "PBEsol": 298.61}, "shifts": [{"from": "free Hhfac's C bonded to 3 F and C (the one at 298.76 eV in r²SCAN, 1.32, 1.34, 1.35 and 1.54 Å from its heavy neighbours)", "eV": {"HSE06": 0.35, "PBEsol": 0.06}, "initial-state_part_in_r²SCAN_eV": 1.19, "final-state_part_in_r²SCAN_eV": -0.96}], "in_r²SCAN": {"bader_charge_without_and_with_the_hole_e": [1.9, 0.92], "species'_gain_of_bader_electrons_with_the_hole": 0.09, "range_of_the_like_atoms'_initial-state_shifts_from_this_one_eV": [0.0, 0.07], "correction_for_the_hole's_images_already_included_eV": 3.08}}, {"line": "O 1s", "atom": "O4", "which_is": "O in Hhfac, bonded to H and C", "atoms_like_it_with_itself": 1, "bond_lengths_ang": {"H": [1.0], "C": [1.3]}, "hydrogen_bonds": ["donated to O, 1.68 Å from the H"], "height_over_the_clean_face's_outermost_heavy_atom_ang": 1.9, "doubt": "Its energy was slow to settle, probably as electrons drifted into a level that the hole pulls down. So every functional's value may include some or all of that transfer, and a measured line may be split, or lie higher. ", "binding_energy_eV": {"r²SCAN": 540.88, "HSE06": 541.05, "PBEsol": 540.66}, "shifts": [{"from": "the substrate's own line", "eV": {"r²SCAN": 3.71, "HSE06": 3.81, "PBEsol": 3.47}, "initial-state_part_in_r²SCAN_eV": 2.0, "final-state_part_in_r²SCAN_eV": 1.71}, {"from": "free Hhfac's O bonded to H and C", "eV": {"r²SCAN": 0.45, "HSE06": 0.64, "PBEsol": 0.26}, "initial-state_part_in_r²SCAN_eV": 1.51, "final-state_part_in_r²SCAN_eV": -1.06}], "in_r²SCAN": {"bader_charge_without_and_with_the_hole_e": [-1.2, -0.73], "species'_gain_of_bader_electrons_with_the_hole": 0.17, "correction_for_the_hole's_images_already_included_eV": 3.05}}, {"line": "C 1s", "atom": "C5", "which_is": "C in Hhfac, bonded to O and 2 C", "atoms_like_it_with_itself": 2, "bond_lengths_ang": {"O": [1.26], "C": [1.4, 1.54]}, "height_over_the_clean_face's_outermost_heavy_atom_ang": 1.8, "rerun": "So r²SCAN and HSE06 were run again from r²SCAN's own ground state, which stops sooner, with less of that transfer, and those are the values here. Where a transfer is real, the first value may be the better one. PBEsol's correction for the images takes the new dipole too. At first r²SCAN gave 294.02 eV.", "doubt": "Its energy was slow to settle, probably as electrons drifted into a level that the hole pulls down. So every functional's value may include some or all of that transfer, and a measured line may be split, or lie higher. ", "binding_energy_eV": {"r²SCAN": 294.38, "HSE06": 294.83, "PBEsol": 294.09}, "shifts": [{"from": "free Hhfac's C bonded to O and 2 C (the one at 294.47 eV in r²SCAN, 1.23, 1.43 and 1.54 Å from its heavy neighbours)", "eV": {"r²SCAN": -0.09, "HSE06": 0.1, "PBEsol": -0.27}, "initial-state_part_in_r²SCAN_eV": 1.39, "final-state_part_in_r²SCAN_eV": -1.48}], "in_r²SCAN": {"bader_charge_without_and_with_the_hole_e": [0.81, -0.26], "species'_gain_of_bader_electrons_with_the_hole": 0.34, "range_of_the_like_atoms'_initial-state_shifts_from_this_one_eV": [0.0, 0.14], "correction_for_the_hole's_images_already_included_eV": 2.96}}, {"line": "C 1s", "atom": "C6", "which_is": "C in Hhfac, bonded to H and 2 C", "atoms_like_it_with_itself": 1, "bond_lengths_ang": {"H": [1.08], "C": [1.38, 1.4]}, "height_over_the_clean_face's_outermost_heavy_atom_ang": 2.2, "doubt": "Its energy was slow to settle, probably as electrons drifted into a level that the hole pulls down. So every functional's value may include some or all of that transfer, and a measured line may be split, or lie higher. ", "binding_energy_eV": {"r²SCAN": 291.95, "HSE06": 292.15, "PBEsol": 291.81}, "shifts": [{"from": "free Hhfac's C bonded to H and 2 C", "eV": {"r²SCAN": 0.16, "HSE06": 0.31, "PBEsol": 0.0}, "initial-state_part_in_r²SCAN_eV": 1.17, "final-state_part_in_r²SCAN_eV": -1.01}], "in_r²SCAN": {"bader_charge_without_and_with_the_hole_e": [0.21, -1.22], "species'_gain_of_bader_electrons_with_the_hole": 0.16, "correction_for_the_hole's_images_already_included_eV": 3.08}}, {"line": "Zn 2p3/2", "atom": "Zn7", "which_is": "surface Zn bonded to O and 2 F, and to O of the species", "atoms_like_it_with_itself": 1, "bond_lengths_ang": {"O": [1.88], "F": [1.91, 1.92], "species O": [2.04]}, "height_over_the_clean_face's_outermost_heavy_atom_ang": -0.3, "binding_energy_eV": {"r²SCAN": 1028.58, "HSE06": 1028.85, "PBEsol": 1028.36}, "shifts": [{"from": "the substrate's own line", "eV": {"r²SCAN": 0.68, "HSE06": 0.71, "PBEsol": 0.66}, "initial-state_part_in_r²SCAN_eV": -0.11, "final-state_part_in_r²SCAN_eV": 0.79}], "in_r²SCAN": {"bader_charge_without_and_with_the_hole_e": [1.43, 2.03], "correction_for_the_hole's_images_already_included_eV": 2.77}}, {"line": "O 1s", "atom": "O8", "which_is": "surface O bonded to 3 Zn", "atoms_like_it_with_itself": 1, "bond_lengths_ang": {"Zn": [1.87, 1.87, 1.91]}, "height_over_the_clean_face's_outermost_heavy_atom_ang": -2.7, "binding_energy_eV": {"r²SCAN": 536.55, "HSE06": 536.58, "PBEsol": 536.6}, "shifts": [{"from": "the substrate's own line", "eV": {"r²SCAN": -0.62, "HSE06": -0.66, "PBEsol": -0.59}, "initial-state_part_in_r²SCAN_eV": -0.86, "final-state_part_in_r²SCAN_eV": 0.24}], "in_r²SCAN": {"bader_charge_without_and_with_the_hole_e": [-1.25, -0.77], "correction_for_the_hole's_images_already_included_eV": 2.51}}], "agreement_of_the_functionals": {"shifts_whose_sign_they_agree_on": 6, "shifts_whose_sign_they_disagree_on": 1, "other_shifts_within_0.1_eV_of_zero_in_one_or_more": 3, "their_mean_span": "0.25 eV, or 29% of the shifts' mean size"}, "clean_face's_top_atoms'_binding_energies_in_r²SCAN_eV": ["F bonded to 2 Zn, 0.0 Å deep: 690.70", "Zn bonded to 2 O and 2 F, 1.2 Å deep: 1028.17", "O bonded to 3 Zn, 1.8 Å deep: 536.53", "F bonded to 3 Zn, 1.9 Å deep: 691.98", "Zn bonded to 3 F and O, 1.4 Å deep: 1028.73", "Zn bonded to 3 O and F, 2.6 Å deep: 1027.94", "O bonded to 4 Zn, 2.6 Å deep: 536.99", "F bonded to 2 Zn, 0.6 Å deep: 691.15"], "structure": {"about": "In Å, with z along the outward normal. The atoms with lines are numbered, and the rest of the species and the slab's nearest atoms follow.", "cell_ang": [[12.903, 0.0, 0.0], [0.0, 10.392, 0.0], [0.0, 0.0, 27.0]], "atoms": ["O1 0.00 0.00 0.00", "F2 -2.53 0.23 1.28", "C3 -2.08 1.10 0.37", "O4 2.26 1.07 0.52", "C5 -0.54 1.07 0.38", "C6 0.18 2.18 0.84", "Zn7 -0.02 -1.05 -1.75", "O8 2.20 -2.54 -4.10", "C 1.56 2.11 0.85", "C 2.41 3.26 1.38", "F 1.78 4.42 1.25", "F 3.59 3.32 0.78", "F 2.62 3.04 2.70", "F -2.57 2.30 0.66", "F -2.54 0.72 -0.83", "H -0.32 3.08 1.14", "H 1.63 0.35 0.24", "Zn 1.65 -4.33 -4.01", "Zn 3.20 -1.88 -2.67", "O 0.07 0.30 -3.05", "Zn 1.80 -1.84 -5.83", "F -1.66 -2.04 -1.72", "F 1.76 -1.64 -1.36", "F 1.92 3.25 -1.43", "F -3.10 0.01 -3.38", "F -1.37 3.04 -1.92", "F -4.50 3.29 -1.40", "F 3.35 0.13 -3.25", "F 5.24 -2.62 -4.34", "O 3.35 -2.45 -6.93", "F 3.41 -5.24 -3.33", "O 1.74 -5.06 -5.89", "F 5.06 -7.44 -1.95", "Zn -3.12 3.22 -2.76", "Zn -1.38 0.60 -4.15", "O 1.73 0.13 -5.88", "Zn 1.60 0.78 -4.04", "Zn -3.29 -1.95 -2.72", "O 0.17 -5.14 -3.20", "O 0.19 -2.44 -6.87", "F -1.74 -2.61 -4.29"]}, "run_times": ["the ground state of a slab in VASP, in PBEsol and then r²SCAN and then HSE06, with its answer to a field (159 atoms): 5,825 s on 16 vCPUs (AMD EPYC).", "a core hole of a slab in VASP, in PBEsol and then r²SCAN and then HSE06, 8 runs (159 atoms): 3,163 to 6,081 s each on 16 vCPUs (AMD EPYC, Intel Xeon).", "a core hole of a slab in VASP, in r²SCAN and then HSE06 (159 atoms): 5,126 s on 16 vCPUs (Intel Xeon)."]}